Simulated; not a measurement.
{"property": "core-level binding energies and their shifts (XPS)", "surface": "α-cristobalite SiO₂(101) with 4.9 single silanols per nm²", "species": "What this step leaves on the surface.", "step": "Co-reactant's ligand exchange, on α-cristobalite SiO₂(101) with 4.9 single silanols per nm²: first SiH₃(NiPr₂) binds at O–H and loses NiPr₂ as HNiPr₂; and in this step H₂O₂ replaces the grafted group's H with OOH, releasing H₂", "equation": "O–SiH₃* + H₂O₂ → O–SiH₂(OOH)* + H₂", "notation": "A star marks what is bound to the surface. The atoms before a grafted atom count the surface's hydrogens that its ligands have taken, and it may be bonded to more. NiPr₂ is diisopropylamido.", "molecules": ["SiH₃(NiPr₂), (diisopropylamino)silane (DIPAS)", "H₂O₂, hydrogen peroxide", "H₂, hydrogen"], "structure_from": "r²SCAN+rVV10 in our DFT code relaxed it, after a search with a learned potential. In that functional the step's energy is -1.32 eV, where a negative one is downhill. That doesn't show that the step occurs, and the product may have lower forms.", "series": ["Core levels after a step on α-cristobalite SiO₂(101) with 4.9 single silanols per nm²: first SiH₃(NiPr₂) binds at O–H and loses NiPr₂ as HNiPr₂; and in this step HY replaces the grafted group's H with Y, releasing H₂, changing the molecule HY"], "slab": "The slab was cut from the bulk crystal, with two sheets of tetrahedra. Its lowest layers are held at the bulk's places, and their cut bonds are capped with H. Its top was annealed with the learned potential PET-MAD-S 1.6, and r²SCAN+rVV10 then chose among several forms. Here its cell has 66 O, 33 Si and 18 H in all, on 1.63 nm², which makes 0.61 of the added species per nm².", "definition": "A binding energy is the energy that takes one electron out of that atom's core shell, with the other electrons relaxed and the nuclei held, as in the main line of an X-ray photoelectron spectrum (XPS). It counts from the clean face's vacuum level, with the substrate's own lines held where they are on the clean face, as spectra are aligned in practice. A measured spectrum counts from the sample's Fermi level, and so lies several eV lower, so it's the distances between the lines here, the substrate's included, that compare with one. A shift is this line less the other, so that a positive one is a higher binding energy. Its initial-state part is the change in the depth of the shell's Kohn–Sham level without a hole, and its final-state part is the rest, which is negative where the hole is better screened. Satellites, multiplets and vibrations are left out.", "method": "Plane-wave PAW DFT in VASP 6.6.1, in r²SCAN, HSE06 and PBEsol, all on that one structure, with a cutoff of 450 eV, real-space projectors, Gaussian smearing of 0.05 eV, the Γ point, and the Coulomb kernel cut off across the vacuum. The PAW files are O, Si_GW and H. Each energy is the difference of two self-consistent total energies, with and without the hole (ΔSCF). The hole is spherical and has no spin, and the rest of the core is frozen. The runs have no spin. The electron leaves the slab. Our own classical correction turns the thin slab, with a hole in every cell, into a thick solid with one hole. It treats the hole as a charge in a layered dielectric (after Komsa and Pasquarello, Phys. Rev. Lett. 110, 095505, 2013), whose permittivity is the slab's own answer to a field in r²SCAN. With a hole the bands' fillings are held, with few or no empty bands, so VASP's warnings of too few bands and of their order are expected. The energy is minimised until a step gains under 3 meV, or for at most 16 steps (twice, if those still gain over 30), in PBEsol from the ground state's orbitals, and then in each other functional from the last one's. That aims at the state which grows out of the ground state, though where the hole pulls an empty level down, electrons can drift into it. Charges are Bader's, from critic2, and count the hole's own. They're only a rough guide to a shift, since a hole makes its atom's basin swell, and the border between two atoms of one element moves easily. So a species' gain of Bader electrons overstates what the hole draws from the slab, most of all where its atom is bonded to the surface. A bond here is a distance within about 0.4 Å of the sum of two covalent radii. For H that is 0.3 Å, so a line's fragment may be named without an H that bridges to the surface.", "scale": "The calculation gives only differences, so each functional is made to match one measured line of each element, which no shift depends on: Si 2p3/2 at 107.1 eV in SiH4 gas (our estimate from the 107.3 eV that Ozaki et al., 2016 give for Si 2p, which we take for the doublet's centre); O 1s at 539.9 eV in H2O gas (as given by Ozaki et al., 2016).", "known_errors": "Our lab check was on OH, water and small molecules on oxides, half of them on TiO₂. r²SCAN missed 14 measured shifts between two lines of one element in one sample by 0.30 eV on average, or 11% of their mean size (HSE06 by 0.31 eV and PBEsol by 0.29 eV), and by 1.1 at most, and had the right sign in 14 of the 14 of 0.2 eV or more. It missed 4 distances between lines of unlike elements by 0.34 eV on average, or 0.16% (HSE06 by 0.26 eV and PBEsol by 0.53 eV), and by 0.5 at most. That met our own marks. It had no case like this one, with such a species on this sort of substrate, so these values' errors may be larger. On the molecules by which we chose the PAW files, r²SCAN's shifts differed on average from those of all-electron PySCF, whose whole core relaxes, by 0.18 eV for Si (7%; 6 molecules; 0.11 eV in the final-state part alone) and 0.03 eV for O (2%; 8 molecules; 0.05 eV in the final-state part alone). In tests on a few insulators and semiconductors, a line moved by 0.03 eV on average and 0.16 at most with the holes twice as far apart, at the same coverage (21 holes, in PBEsol); by 0.03 eV on average and 0.10 at most with a thicker slab (9 holes, in PBEsol); by 0.01 eV on average and 0.08 at most with a finer k-mesh (15 holes, in PBEsol); by 0.03 eV on average and 0.13 at most with a cutoff of 600 eV and exact projectors (9 holes, in r²SCAN). Between our thin slabs of one compound, the distance of the substrate's own lines from each other varies by up to about 0.4 eV (0.7 in SrTiO₃). No shift of a surface species from a free molecule was checked against measurements, and such a one also has the error of the face's vacuum level. The lines are for this coverage, and include the field of the species in the other cells. In three PBEsol tests outside metals, a quarter of the coverage moved a line by 0.14 to 0.37 eV, or 14 to 27% of the species' change to the vacuum level. A line also depends on its structure: bonds 0.02 Å shorter moved one molecule's Hf 4f by 0.22 eV.", "substrate": {"about": "Its own lines are of a hole on one atom near the clean slab's middle, which is only 4 Å under its outermost atoms, moved by their initial-state shifts to the mean of that element's atoms there.", "binding_energy_eV": {"Si 2p3/2": {"r²SCAN": 108.64, "HSE06": 108.69, "PBEsol": 108.4}, "O 1s": {"r²SCAN": 537.97, "HSE06": 537.95, "PBEsol": 537.94}}, "electronic_permittivity_in_the_slab's_middle_in_r²SCAN": 2.2, "change_of_the_vacuum_level_from_the_clean_face's_in_r²SCAN_eV": 0.12}, "lines": [{"line": "Si 2p3/2", "atom": "Si1", "which_is": "Si in H3O2Si, bonded to 2 H and O, and to O of the surface", "atoms_like_it_with_itself": 1, "bond_lengths_ang": {"H": [1.48, 1.48], "O": [1.66], "surface O": [1.62]}, "height_over_the_clean_face's_outermost_heavy_atom_ang": 1.3, "binding_energy_eV": {"r²SCAN": 107.8, "HSE06": 107.85, "PBEsol": 107.66}, "shifts": [{"from": "the substrate's own line", "eV": {"r²SCAN": -0.84, "HSE06": -0.84, "PBEsol": -0.75}, "initial-state_part_in_r²SCAN_eV": -0.93, "final-state_part_in_r²SCAN_eV": 0.09}, {"from": "free SiH3(NiPr2)'s Si bonded to 3 H and N", "eV": {"r²SCAN": 1.39, "HSE06": 1.41, "PBEsol": 1.27}, "initial-state_part_in_r²SCAN_eV": 1.62, "final-state_part_in_r²SCAN_eV": -0.23}], "in_r²SCAN": {"bader_charge_without_and_with_the_hole_e": [2.93, 2.61], "species'_gain_of_bader_electrons_with_the_hole": 0.23, "correction_for_the_hole's_images_already_included_eV": 2.18}}, {"line": "O 1s", "atom": "O2", "which_is": "O in H3O2Si, bonded to H and O", "atoms_like_it_with_itself": 1, "bond_lengths_ang": {"H": [0.98], "O": [1.47]}, "hydrogen_bonds": ["accepted from O, 1.90 Å from the H", "donated to O, 1.83 Å from the H"], "height_over_the_clean_face's_outermost_heavy_atom_ang": 1.4, "doubt": "Its energy was slow to settle, probably as electrons drifted into a level that the hole pulls down. So every functional's value may include some or all of that transfer, and a measured line may be split, or lie higher. ", "binding_energy_eV": {"r²SCAN": 539.52, "HSE06": 539.6, "PBEsol": 539.5}, "shifts": [{"from": "the substrate's own line", "eV": {"r²SCAN": 1.55, "HSE06": 1.65, "PBEsol": 1.55}, "initial-state_part_in_r²SCAN_eV": 1.47, "final-state_part_in_r²SCAN_eV": 0.08}, {"from": "free H2O2's O bonded to H and O", "eV": {"r²SCAN": -1.35, "HSE06": -1.29, "PBEsol": -1.47}, "initial-state_part_in_r²SCAN_eV": 0.43, "final-state_part_in_r²SCAN_eV": -1.78}], "in_r²SCAN": {"bader_charge_without_and_with_the_hole_e": [-0.69, -0.41], "species'_gain_of_bader_electrons_with_the_hole": 0.13, "correction_for_the_hole's_images_already_included_eV": 2.2}}, {"line": "O 1s", "atom": "O3", "which_is": "O in H3O2Si, bonded to O and Si", "atoms_like_it_with_itself": 1, "bond_lengths_ang": {"O": [1.47], "Si": [1.66]}, "height_over_the_clean_face's_outermost_heavy_atom_ang": 2.1, "doubt": "Its energy was slow to settle, probably as electrons drifted into a level that the hole pulls down. So every functional's value may include some or all of that transfer, and a measured line may be split, or lie higher. ", "binding_energy_eV": {"r²SCAN": 539.15, "HSE06": 539.21, "PBEsol": 539.21}, "shifts": [{"from": "the substrate's own line", "eV": {"r²SCAN": 1.18, "HSE06": 1.26, "PBEsol": 1.27}, "initial-state_part_in_r²SCAN_eV": 1.09, "final-state_part_in_r²SCAN_eV": 0.09}, {"from": "free H2O2's O bonded to H and O", "eV": {"r²SCAN": -1.72, "HSE06": -1.69, "PBEsol": -1.76}, "initial-state_part_in_r²SCAN_eV": 0.05, "final-state_part_in_r²SCAN_eV": -1.77}], "in_r²SCAN": {"bader_charge_without_and_with_the_hole_e": [-0.81, -0.41], "species'_gain_of_bader_electrons_with_the_hole": 0.14, "correction_for_the_hole's_images_already_included_eV": 2.21}}, {"line": "O 1s", "atom": "O4", "which_is": "surface O bonded to Si, and to Si of the species", "atoms_like_it_with_itself": 1, "bond_lengths_ang": {"Si": [1.61], "species Si": [1.62]}, "height_over_the_clean_face's_outermost_heavy_atom_ang": -0.3, "binding_energy_eV": {"r²SCAN": 538.06, "HSE06": 538.01, "PBEsol": 538.03}, "shifts": [{"from": "the substrate's own line", "eV": {"r²SCAN": 0.08, "HSE06": 0.06, "PBEsol": 0.08}, "initial-state_part_in_r²SCAN_eV": 0.03, "final-state_part_in_r²SCAN_eV": 0.05}], "in_r²SCAN": {"bader_charge_without_and_with_the_hole_e": [-1.64, -0.91], "correction_for_the_hole's_images_already_included_eV": 2.05}}], "agreement_of_the_functionals": {"shifts_whose_sign_they_agree_on": 6, "shifts_whose_sign_they_disagree_on": 0, "other_shifts_within_0.1_eV_of_zero_in_one_or_more": 1, "their_mean_span": "0.10 eV, or 9% of the shifts' mean size"}, "clean_face's_top_atoms'_binding_energies_in_r²SCAN_eV": ["O bonded to H and Si, 0.3 Å deep: 538.52", "Si bonded to 4 O, 1.4 Å deep: 108.74", "O bonded to 2 Si, 1.3 Å deep: 538.13", "Si bonded to 4 O, 1.8 Å deep: 108.64", "O bonded to 2 Si, 1.9 Å deep: 538.04", "Si bonded to 4 O, 2.3 Å deep: 108.73", "O bonded to 2 Si, 2.9 Å deep: 537.98", "Si bonded to 4 O, 2.9 Å deep: 108.63"], "structure": {"about": "In Å, with z along the outward normal. The atoms with lines are numbered, and the rest of the species and the slab's nearest atoms follow.", "cell_ang": [[12.857, 0.0, 0.0], [-2.052, 12.692, 0.0], [0.0, 0.0, 21.0]], "atoms": ["Si1 0.00 0.00 0.00", "O2 1.90 1.60 0.19", "O3 1.38 0.39 0.84", "O4 0.36 -0.22 -1.56", "H -0.43 -1.25 0.66", "H -1.00 1.08 0.09", "H 2.67 1.21 -0.27", "Si 0.33 -0.82 -3.05", "O 3.98 0.27 -1.14", "H 0.78 2.86 -0.69", "H 3.96 -0.69 -1.03", "H -2.18 2.96 -1.18", "O 0.94 0.28 -4.06", "O 1.21 -2.17 -3.11", "O -1.17 -1.25 -3.48", "O 2.92 1.74 -3.01", "Si 4.24 0.88 -2.64", "O 0.14 3.43 -1.15", "O -3.07 3.01 -1.55", "Si 1.72 1.70 -4.09", "O -2.47 0.96 -3.14"]}, "run_times": ["the ground state of a slab in VASP, in PBEsol and then r²SCAN and then HSE06, with its answer to a field (117 atoms): 1,669 s on 16 vCPUs (AMD EPYC).", "a core hole of a slab in VASP, in PBEsol and then r²SCAN and then HSE06, 4 runs (117 atoms): 675 to 1,059 s each on 16 vCPUs (AMD EPYC, Intel Xeon)."]}